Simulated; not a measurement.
{"formula": "Pb2VF8", "space_group": "C2/m", "property": "electric field gradients and quadrupole couplings", "method": {"name": "r²SCAN+U (U = 1 eV on V)", "program": "dft", "known_error": "In our tests on 74 crystals, none a known magnet or with a U, 83 quadrupole couplings lay typically 10% from the measured ones, but small ones can be far off, and in four salts with nearly degenerate d orbitals Fe's Mössbauer splittings were mostly 1.6 to 3 times too large."}, "notes": ["The gradients are for atoms at rest. Vzz is the tensor's principal value of largest size. A coupling is the size of eQVzz/h, for the isotope's tabulated quadrupole moment Q (Stone, IAEA, INDC(NDS)-0833, 2021). A site's number counts its element's sites in the structure's order.", "Spin–orbit coupling is left out, which can move the gradients at and beside Pb. In our tests it moved some heavy elements' by next to nothing, and Bi's in Bi₂Se₃ by over half.", "We haven't compared a gradient at Pb with measurement, so the known error doesn't cover it.", "The gradients are those of the magnetic state, whose order, uneven filling of the orbitals or slight distortion can give a site a gradient or an asymmetry that the structure's symmetry forbids. Where it makes a site's atoms differ, the largest is given. An NQR line leaves out the hyperfine field of that order, which would split it.", "The remaining notes are on the crystal's structure and ground state.", "In our tests on five chlorides and bromides, the gap in r²SCAN with a U was up to 1.5 eV too narrow. We have tested no fluoride, whose gap may be several eV too narrow.", "r²SCAN+U can choose the wrong magnetic order, or give one to a crystal that really has none.", "A U can give moments to a compound with one d electron that really has none, as it does the metal SrVO₃, and VO₂, whose ions really pair."], "caution": "Some of these results are doubtful; see the notes after them.", "structure": {"cell": {"a": 10.349, "b": 7.516, "c": 4.749, "beta": 109.66}, "sites": [["Pb", "4i", 0.3421, 0, 0.6465], ["V", "2a", 0, 0, 0], ["F", "4i", 0.1094, 0, 0.7814], ["F", "4i", 0.4168, 0, 0.1912], ["F", "8j", 0.1141, 0.176, 0.2477]], "relaxed_in": "r²SCAN+U (U = 1 eV on V)", "starting_structure": "a calculated one from the Alexandria database"}, "values": {"sites": {"Pb": {"Vzz_1e21_V_per_m2": -13.5, "asymmetry": 0.86}, "V": {"Vzz_1e21_V_per_m2": 4.47, "asymmetry": 0.11, "Vzz_axis": "towards a neighbouring F", "isotope": "51V", "quadrupole_coupling_size_MHz": 5.62, "highest_NQR_line_MHz": 1.2}, "F1": {"Vzz_1e21_V_per_m2": 6.05, "asymmetry": 0.07}, "F2": {"Vzz_1e21_V_per_m2": -4.7, "asymmetry": 0.27}, "F3": {"Vzz_1e21_V_per_m2": 8.98, "asymmetry": 0.16}}}, "ground_state": {"method": "r²SCAN+U", "program": "dft", "energy_above_hull_meV_per_atom": 0, "magnetic_order": "antiferromagnetic", "kind_of_order_is_decided_in_this_method": false}, "notes_on_the_results": {"notes": ["By Löwdin's projections, V's d orbitals hold 2.92 electrons, and dxy + dx²−y² − (dxz + dyz)/2 − dz² is +0.62, with z along the axis of Vzz. These counts move charge from anions to cations, so they compare only between sites with like neighbours, and to about 0.03 electron. A positive imbalance makes Vzz more positive, but uneven p orbitals, which aren't counted, often outweigh it.", "Where the asymmetry is near 1, Vzz's sign and axis say little.", "The remaining notes are on the crystal's structure and ground state.", "The magnetic order is undecided, since the lowest states are too close to rank with confidence.", "The gap depends on the order: in r²SCAN+U and on the same k-points, another state, with a net moment of 1.0 μB per formula unit, has a gap that is 0.16 eV narrower.", "The electrons with a U may settle in several states, and this is the lowest that a search found in this cell."]}, "run_times": {"this_property": ["r²SCAN+U single point with electric field gradients (22 atoms, 112 k-points, spin-polarised): 18 s on 16 vCPUs (AMD EPYC).", "r²SCAN+U single point (22 atoms, 112 k-points, spin-polarised): 19 s on 16 vCPUs (AMD EPYC).", "Together these used 9.9 vCPU-minutes."]}}